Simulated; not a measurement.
{"formula": "TiNb4Rh5", "space_group": "P4/mmm", "property": "orbital make-up of the electronic states", "method": {"name": "r²SCAN, with Löwdin's projections of the states", "program": "our DFT code", "known_error": "In our tests on 61 crystals, our DFT code and VASP agreed within 0.05 eV on a centre and 1 point on a share nine times in ten, but another choice of orbitals often changes a share by 10 to 60% of itself, and typically moves a centre by 0.1 eV, or by 0.3 for an early metal's d and 0.7 for a metal's p."}, "notes": ["Our DFT code projects the states on free atoms' orbitals, made orthogonal by Löwdin's method, and our own script averages over energy, so counts and shares are approximate.", "A shell's centre is the mean energy of the middle 80% of its filled states, over all its element's atoms, and its marks are the means around their 10% and 90% points. Its count includes its share of the bonds, so a formally empty shell has one too.", "Energies are from the Fermi level, and states are counted down to −12 eV, or −17 for Ti 3d and Nb 4d. A shell may have gaps between its marks, so its centre is a mean and needn't be a level. Weight in a distant band can pull a mark far out, and the centre too.", "Densities of states are of both spins, and are converged to about 5%, except beside narrow peaks and in dips. Those at the Fermi level are averaged over about 0.1 eV, so beside a steep edge they take in its tail.", "The rest of the states lies in shells that aren't named, such as most elements' outer s, or in no orbital, as between the atoms. Most metals' empty p shells aren't projected on, so their neighbours' counts and shares take in part of that weight."], "values": {"filled_shells": {"Ti 3d": {"electrons_per_atom": 2.8, "centre_eV": -2.93, "lower_mark_eV": -5.0, "upper_mark_eV": -0.5}, "Nb 4d": {"electrons_per_atom": 4.1, "centre_eV": -2.43, "lower_mark_eV": -4.8, "upper_mark_eV": -0.4}, "Rh 4d": {"electrons_per_atom": 8.2, "centre_eV": -3.13, "lower_mark_eV": -4.7, "upper_mark_eV": -1.3}}, "states_at_the_fermi_level_per_eV_per_atom": 0.73, "mean_states_per_eV_per_atom_in_ranges_from_the_fermi_level": {"−1.5 to 0 eV": 0.91, "−0.3 to 0 eV": 0.77, "0 to 0.3 eV": 0.72, "0 to 1.5 eV": 0.85}, "shares_at_the_fermi_level_percent": {"Nb 4d": 53, "Rh 4d": 26, "Ti 3d": 10, "the rest": 11}, "states_at_the_fermi_level_per_eV_per_atom_of_its_element": {"Ti 3d": 0.73, "Nb 4d": 0.96, "Rh 4d": 0.39}}, "structure": {"cell": {"a": 2.873, "c": 18.718}, "sites": [["Ti", "1a", 0, 0, 0], ["Nb", "2g", 0, 0, 0.1938], ["Nb", "2g", 0, 0, 0.3978], ["Rh", "1d", 0.5, 0.5, 0.5], ["Rh", "2h", 0.5, 0.5, 0.087], ["Rh", "2h", 0.5, 0.5, 0.2961]], "relaxed_in": "r²SCAN", "starting_structure": "a calculated one from the Alexandria database"}, "ground_state": {"method": "r²SCAN", "program": "our DFT code", "energy_above_hull_meV_per_atom": 23, "magnetic_order": "none"}, "notes_on_the_results": {"notes": ["Within 1.5 eV of the Fermi level the density of states, per eV and atom and averaged over about 0.1 eV, is highest (1.24) at the upper end of that range. Within 1.5 eV of the Fermi level it is lowest (0.72) at +0.05 eV."]}, "run_times": {"this_property": ["Our DFT code, r²SCAN single point with density of states (10 atoms, 432 k-points, 2,116-point k-mesh for the density of states): 21 s on 16 vCPUs (AMD EPYC)."]}}